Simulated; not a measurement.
{"formula": "C14H14BrNO", "space_group": "P-1", "property": "Bader charges", "method": {"name": "r²SCAN+rVV10, with Bader's analysis of the density", "program": "our DFT code", "known_error": "In our tests on over 100 crystals, our DFT code's and VASP's mean charges of an element differed by 0.01 e in the median, and by about 0.3 e at most, in perchlorates, where our DFT code's match a calculation with all the electrons."}, "notes": ["Sites are numbered by element in the order of the structure's list, and are given only where an element's atoms differ by 0.05 e or more.", "A Bader charge is not an oxidation state: in a salt it's usually smaller, and in an alloy it also counts how the atoms share the space.", "Our own script averages the atoms' charges, and gives any maximum of the density on a bond between two like atoms of a non-metal or metalloid to those atoms.", "The remaining notes are on the crystal's structure and ground state.", "In a crystal of molecules, the gap in r²SCAN+rVV10 was typically 35 to 45% narrower than by G₀W₀ in our tests."], "caution": "The crystal's structure or ground state is in some doubt; see the notes after the results.", "values": {"mean_charges_e": {"C": 0.07, "H": 0.17, "O": -1.22, "N": -1.37, "Br": -0.75}, "charges_of_unlike_sites_e": {"C1": 0.35, "C2": -0.01, "C3": 0.04, "C4": -0.02, "C5": 0.44, "C6": 0.34, "C7": 0.03, "C8": 0.0, "C9": -0.03, "C10": 0.0, "C11": -0.04, "C12": -0.02, "C13": -0.01, "C14": -0.05, "H1": 0.11, "H2": 0.16, "H3": 0.16, "H4": 0.11, "H5": 0.1, "H6": 0.11, "H7": 0.12, "H8": 0.58, "H9": 0.03, "H10": 0.06, "H11": 0.05, "H12": 0.58, "H13": 0.08, "H14": 0.07}, "mean_basin_volumes_Å3": {"C": 10.3, "H": 5.6, "O": 21.6, "N": 10.9, "Br": 41.4}}, "structure": {"cell": {"a": 7.983, "b": 8.804, "c": 9.576, "alpha": 66.94, "beta": 74.68, "gamma": 79.09}, "sites": [["C", "2i", 0.0035, 0.2121, 0.1713], ["C", "2i", -0.0071, 0.5986, 0.7041], ["C", "2i", 0.0608, 0.3494, 0.167], ["C", "2i", 0.1004, 0.691, 0.5738], ["C", "2i", 0.1573, 1.0215, 0.6956], ["C", "2i", 0.1598, 0.8365, 0.566], ["C", "2i", 0.2589, 0.1248, 0.5648], ["C", "2i", 0.2669, 0.9357, 0.4347], ["C", "2i", 0.3014, 0.2763, 0.5609], ["C", "2i", 0.319, 0.0804, 0.4293], ["C", "2i", 0.4007, 0.3754, 0.429], ["C", "2i", 0.428, 0.1843, 0.2973], ["C", "2i", 0.4706, 0.3286, 0.2965], ["C", "2i", 0.4118, 0.5607, 0.8383], ["H", "2i", 0.054, 0.5124, 0.2891], ["H", "2i", 0.0394, 0.1665, 0.0769], ["H", "2i", 0.1093, 1.0478, 0.8013], ["H", "2i", 0.1498, 0.4169, 0.0633], ["H", "2i", 0.1421, 0.6602, 0.4699], ["H", "2i", 0.2558, 0.3079, 0.6642], ["H", "2i", 0.3059, 0.8979, 0.3346], ["H", "2i", 0.3232, 0.0646, 0.9707], ["H", "2i", 0.3156, 0.5225, 0.799], ["H", "2i", 0.4311, 0.4936, 0.4219], ["H", "2i", 0.3458, 0.6205, 0.9213], ["H", "2i", 0.4668, 0.1852, 0.901], ["H", "2i", 0.4776, 0.1482, 0.1965], ["H", "2i", 0.5129, 0.5538, 0.1034], ["O", "2i", 0.3433, 0.1805, 0.9109], ["N", "2i", 0.1067, 0.8821, 0.6971], ["Br", "2i", 0.2254, 0.8013, 0.1182]], "relaxed_in": "r²SCAN+rVV10", "starting_structure": "a measured one from the Crystallography Open Database"}, "ground_state": {"method": "r²SCAN+rVV10", "program": "our DFT code", "energy_above_hull_meV_per_atom": 166, "magnetic_order": "none"}, "notes_on_the_results": {"notes": ["The remaining notes are on the crystal's structure and ground state.", "The crystal's relaxation moved far from the starting structure.", "Its volume ends 7% smaller and its cell's b ends 8% shorter than in the measured structure from which it began. The calculation leaves out thermal and zero-point expansion."]}, "run_times": {"this_property": ["Our DFT code, r²SCAN+rVV10 single point with Bader charges (62 atoms, 72 k-points): 36 s on 16 vCPUs (AMD EPYC)."]}}